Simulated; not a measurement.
{"formula": "Sr3Rh4Ga2", "space_group": "C2/m", "property": "orbital make-up of the electronic states", "method": {"name": "r²SCAN, with Löwdin's projections of the states", "program": "our DFT code", "known_error": "In our tests on 61 crystals, our DFT code and VASP agreed within 0.05 eV on a centre and 1 point on a share nine times in ten, but another choice of orbitals often changes a share by 10 to 60% of itself, and typically moves a centre by 0.1 eV, or by 0.3 for an early metal's d and 0.7 for a metal's p."}, "notes": ["Our DFT code projects the states on free atoms' orbitals, made orthogonal by Löwdin's method, and our own script averages over energy, so counts and shares are approximate.", "A shell's centre is the mean energy of the middle 80% of its filled states, over all its element's atoms, and its marks are the means around their 10% and 90% points. Its count includes its share of the bonds, so a formally empty shell has one too.", "Energies are from the Fermi level, and states are counted down to −12 eV, or −17 for Ga 4s and Ga 4p. A shell may have gaps between its marks, so its centre is a mean and needn't be a level. Weight in a distant band can pull a mark far out, and the centre too.", "Densities of states are of both spins, and are converged to about 5%, except beside narrow peaks and in dips. Those at the Fermi level are averaged over about 0.1 eV, so beside a steep edge they take in its tail.", "The rest of the states lies in shells that aren't named, such as most elements' outer s, or in no orbital, as between the atoms. Most metals' empty p shells aren't projected on, so their neighbours' counts and shares take in part of that weight.", "The empty d shell of Sr is projected on for the shares, and not for the counts.", "The d shell of Sr is wide enough to take in part of the neighbours' states, so its weight at the Fermi level can be too high."], "structure": {"cell": {"a": 11.089, "b": 4.166, "c": 8.801, "beta": 100.73}, "sites": [["Sr", "2a", 0, 0, 0], ["Sr", "4i", 0.3729, 0, 0.6242], ["Rh", "4i", 0.083, 0, 0.6341], ["Rh", "4i", 0.257, 0, 0.9146], ["Ga", "4i", 0.3295, 0, 0.221]], "relaxed_in": "r²SCAN", "starting_structure": "a calculated one from the Alexandria database"}, "values": {"filled_shells": {"Rh 4d": {"electrons_per_atom": 8.6, "centre_eV": -2.02, "lower_mark_eV": -3.6, "upper_mark_eV": -0.6}, "Ga 4s": {"electrons_per_atom": 1.4, "centre_eV": -6.66, "lower_mark_eV": -7.6, "upper_mark_eV": -2.4}, "Ga 4p": {"electrons_per_atom": 2.3, "centre_eV": -2.74, "lower_mark_eV": -4.1, "upper_mark_eV": -0.7}}, "states_at_the_fermi_level_per_eV_per_atom": 0.5, "mean_states_per_eV_per_atom_in_ranges_from_the_fermi_level": {"−1.5 to 0 eV": 0.98, "−0.3 to 0 eV": 0.62, "0 to 0.3 eV": 0.5, "0 to 1.5 eV": 0.5}, "shares_at_the_fermi_level_percent": {"Rh 4d": 57, "Ga 4p": 18, "Sr 4d": 12, "Ga 4s": 2, "the rest": 11}, "states_at_the_fermi_level_per_eV_per_atom_of_its_element": {"Sr 4d": 0.18, "Rh 4d": 0.65, "Ga 4s": 0.036, "Ga 4p": 0.41}}, "ground_state": {"method": "r²SCAN", "program": "our DFT code", "energy_above_hull_meV_per_atom": 32, "magnetic_order": "none"}, "notes_on_the_results": {"notes": ["Within 1.5 eV of the Fermi level the density of states, per eV and atom and averaged over about 0.1 eV, is highest (1.69) at the lower end of that range. Within 1.5 eV of the Fermi level it is lowest (0.43) at +0.70 eV."]}, "run_times": {"this_property": ["Our DFT code, r²SCAN single point with density of states, 2 runs (9 atoms, 324 k-points, 2,312-point k-mesh for the density of states): 41 to 63 s each on 16 vCPUs (AMD EPYC).", "Of these, the runs added for the analysis of the shells (methods run: r²SCAN) used 11 vCPU-minutes.", "Of these, the runs added for the analysis of the Fermi level (methods run: r²SCAN) used 17 vCPU-minutes.", "A calculation may also rest on runs that weren't added for it."]}}